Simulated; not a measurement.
{"formula": "Pb5CdTe6", "space_group": "C2/m", "property": "electric field gradients and quadrupole couplings", "method": {"name": "r²SCAN+rVV10", "program": "dft", "known_error": "In our tests on 74 crystals, 83 quadrupole couplings of various elements lay typically 10% from the measured ones, and within 25% four times in five, though small ones can be far off."}, "notes": ["The gradients are for atoms at rest. Vzz is the tensor's principal value of largest size. A site's number counts its element's sites in the structure's order.", "Spin–orbit coupling is left out, which can move the gradients at and beside Pb and Te. In our tests it moved some heavy elements' by next to nothing, and Bi's in Bi₂Se₃ by over half.", "We haven't compared a gradient at Pb1, Pb2 and Pb3 with measurement, so the known error doesn't cover it.", "The remaining notes are on the crystal's structure and ground state.", "The ground state's two gaps alone don't show whether spin–orbit coupling has inverted the bands.", "Without spin–orbit coupling, the gap in r²SCAN+rVV10 of a compound of Pb, Bi or Po can be far wider than the real one, as it is in PbTe and Bi₂Te₃.", "With spin–orbit coupling a gap in r²SCAN+rVV10 is usually too narrow, unless the bands are inverted, so it needn't be nearer the real one than the gap without."], "caution": "Some of these results are doubtful; see the notes after them.", "values": {"sites": {"Pb1": {"Vzz_1e21_V_per_m2": 7.78, "asymmetry": 0.32}, "Pb2": {"Vzz_1e21_V_per_m2": -3.7, "asymmetry": 0.32}, "Pb3": {"Vzz_1e21_V_per_m2": 0.87, "asymmetry": 0.23}, "Cd": {"Vzz_1e21_V_per_m2": 1.1, "asymmetry": 0.05, "Vzz_axis": "towards a neighbouring Te"}, "Te1": {"Vzz_1e21_V_per_m2": -1.04, "asymmetry": 1.0}, "Te2": {"Vzz_1e21_V_per_m2": -1.17, "asymmetry": 0.52}}}, "structure": {"cell": {"a": 7.866, "b": 13.584, "c": 7.873, "beta": 109.5}, "sites": [["Pb", "2a", 0, 0, 0], ["Pb", "4g", 0, 0.3307, 0], ["Pb", "4h", 0, 0.1659, 0.5], ["Cd", "2d", 0, 0.5, 0.5], ["Te", "4i", 0.2616, 0, 0.7463], ["Te", "8j", 0.2393, 0.3402, 0.74]], "relaxed_in": "r²SCAN+rVV10", "starting_structure": "a calculated one from the Alexandria database"}, "ground_state": {"method": "r²SCAN+rVV10", "program": "dft", "energy_above_hull_meV_per_atom": 27, "magnetic_order": "none"}, "notes_on_the_results": {"notes": ["Where the asymmetry is near 1, Vzz's sign and axis say little."]}, "run_times": {"this_property": ["r²SCAN+rVV10 single point with electric field gradients (12 atoms, 96 k-points): 14 s on 16 vCPUs (Intel Xeon)."]}}